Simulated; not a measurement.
{"formula": "Co4Nb2O9", "space_group": "P-3c1", "property": "relaxed structure and ground state", "method": {"name": "r²SCAN", "program": "dft", "in_general": "The crystal is relaxed with density functional theory in a plane-wave PAW code, using r²SCAN, a meta-GGA functional, with spin. DFT starts from a learned potential's guess (PET-MAD or PET-OMat) where that lies near the starting structure, and from the starting structure too where the guess goes far. A few collinear magnetic orders are tried wherever a moment survives, and the relaxation keeps the starting symmetry unless such an order lowers it. All this is at 0 K, for perfectly ordered crystals, without zero-point energy, spin–orbit coupling, a Hubbard U or long-range dispersion forces."}, "values": {"volume_Å3_per_atom": 10.76, "density_g_per_cm3": 5.82, "formation_energy_eV_per_atom": -1.954, "cohesive_energy_eV_per_atom": 5.78, "band_gap_eV": 0.95, "least_direct_gap_eV": 0.95, "magnetic_order": "antiferromagnetic", "net_spin_moment_μB_per_formula_unit": 0.0, "largest_atomic_spin_moment_μB": 2.54}, "structure": {"cell": {"a": 5.141, "c": 14.097}, "sites": [["Co", "4d", "1/3", "2/3", 0.0152], ["Co", "4d", "1/3", "2/3", 0.3075], ["Nb", "4c", 0, 0, 0.1419], ["O", "6f", 0.291, 0, 0.25], ["O", "12g", 0.0213, 0.3438, 0.9164]], "relaxed_in": "r²SCAN", "starting_structure": "a measured one from the Crystallography Open Database", "before_relaxation": {"space_group": "P-3c1", "cell": {"a": 5.174, "c": 14.146}, "sites": [["Co", "4d", "1/3", "2/3", 0.0138], ["Co", "4d", "1/3", "2/3", 0.307], ["Nb", "4c", 0, 0, 0.1422], ["O", "6f", 0.2876, 0, 0.25], ["O", "12g", 0.0235, 0.3414, 0.9153]]}}, "measured": ["Measured at 297 K: a = 5.174 Å and c = 14.146 Å (Acta Crystallographica E, 2006; COD 2208889). The relaxed volume is 1.6% smaller. In the measured cell, the relaxed fractional coordinates put every atom within 0.03 Å of its measured place."], "notes_on_the_results": {"notes": ["Relaxed Co₄Nb₂O₉: space group P-3c1, 30 atoms in the primitive cell, 10.76 Å³ per atom, 5.82 g/cm³", "Neighbours: Co1 has 6 O (3 at 2.04 and 3 at 2.15 Å) [CoO₆ octahedron, angles 82 to 99°]. Co2 has 6 O (3 at 2.00 and 3 at 2.24 Å) [CoO₆ octahedron, uneven bonds, angles 78 to 105°]. Nb has 6 O (3 at 1.90 and 3 at 2.14 Å) [NbO₆ octahedron, uneven bonds, angles 75 to 103°]. O1 has 2 Co at 2.00 Å and 2 Nb at 2.14 Å. O2 has 1 Nb at 1.90 Å and 3 Co (1 at 2.04, 1 at 2.15 and 1 at 2.24 Å). The shortest Co–Co distance is 2.93 Å, Nb–Nb 3.05 Å and Co–Nb 3.05 Å.", "Formation energy: −1.954 eV per atom, from ferromagnetic fcc Co (space group Fm-3m, lower in r²SCAN than its usual form), bcc Nb (space group Im-3m) and O₂ molecules.", "Magnetism: antiferromagnetic, with no net moment. Spins are parallel out to 3.00 Å, and opposed in all of the Co2–Co2 pairs at 3.38 Å and in none of the Co1–Co2 pairs at 3.88 Å. The spins form (001) layers 1.6 to 2.7 Å apart, three up and three down. The moments within atomic spheres, whose radii are about 0.4 of each atom's shortest bond and so grow with it, are Co1 ±2.54, Co2 ±2.50, O2 ±0.10 μB.", "This is the lowest state found from 53 collinear starts. On the structure relaxed from parallel spins, rougher runs with fewer k-points give the states these energies in meV per Co, by the share of pairs that are opposed: this order (none of Co1–Co2 at 2.93 Å, none of Co1–Co1 at 3.00 Å, all of Co2–Co2 at 3.38 Å and none of Co1–Co2 at 3.88 Å), −2.7; none of Co1–Co2 at 2.93 Å, 1/3 of Co1–Co1 at 3.00 Å, 1/3 of Co2–Co2 at 3.38 Å and 1/3 of Co1–Co2 at 3.88 Å, −2.1; none of Co1–Co2 at 2.93 Å, 1/3 of Co1–Co1 at 3.00 Å, 2/3 of Co2–Co2 at 3.38 Å and 1/3 of Co1–Co2 at 3.88 Å, −1.0; parallel, 0; all of Co1–Co2 at 2.93 Å, none of Co1–Co1 at 3.00 Å, all of Co2–Co2 at 3.38 Å and all of Co1–Co2 at 3.88 Å, +1.9. With the full k-points, and relaxed only where that promised a gain, this state lies 2.7 meV per Co below parallel spins. Relaxing this order promised next to no gain, so its structure is the one to which the parallel start relaxed. The list leaves out further states, from −0.8 up.", "Band gap (r²SCAN): 0.95 eV, direct, at A. The conduction bands are as low at Γ, to within 0.01 eV."]}, "run_times": {"this_calculation": ["The learned potential PET-OMat, first guess at the structure, which DFT may not use (30 atoms): 7 s on 4 vCPUs (Intel Xeon).", "r²SCAN single point, 12 runs (30 atoms): from 16 s (36 k-points, spin-polarised) to 51 s (50 k-points, spin-polarised, light settings) on 4 vCPUs, summing to 6.0 min.", "r²SCAN single point, 42 runs (spin-polarised): from 6 s (30 atoms, 50 k-points, light settings) to 64 s (60 atoms, 36 k-points, light settings) on 16 vCPUs, summing to 14 min.", "r²SCAN relaxation (30 atoms, 72 k-points, spin-polarised, 7 steps): 40 s on 16 vCPUs (AMD EPYC).", "r²SCAN single point, 5 runs (30 atoms, 50 k-points, spin-polarised, light settings): 21 to 65 s each on 16 vCPUs (AMD EPYC), summing to 3.0 min.", "r²SCAN single point with band energies, 2 runs (30 atoms, 144 k-points, spin-polarised): 68 s (bands at 8 k-points) and 2.4 min (bands at 79 k-points) on 16 vCPUs (AMD EPYC).", "Together these used 6.0 vCPU-hours."]}}